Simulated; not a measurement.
{"formula": "Hf2WMn3", "space_group": "R-3m", "property": "plasma frequency and Fermi velocity", "method": {"name": "r²SCAN", "program": "The DFT code and BoltzTraP2 26.3.1", "known_error": "In our tests on 28 metals, its plasma frequencies missed the measured ones by 13% in the median and were mostly too high, most of all in the magnets Fe and FeSn, at 1.7 and 2.6 times the measured."}, "notes": ["BoltzTraP2 interpolated the bands from 231 irreducible k-points. The sums over the Fermi surface are at 300 K, without spin–orbit coupling. The plasma frequency is Drude's, unscreened. All electrons are taken to have one mean free path λ, which isn't calculated. Correlations that make electrons heavier are left out.", "These are the figures of the magnetic order that is given, and can change much with that order.", "The remaining notes are on the crystal's structure and ground state.", "r²SCAN can give a metal moments that are too large, or that the real one lacks, and can choose the wrong order."], "structure": {"cell": {"a": 5.169, "c": 12.072}, "sites": [["Hf", "6c", 0, 0, 0.3749], ["W", "3a", 0, 0, 0], ["Mn", "9d", 0.5, 0, 0.5]], "relaxed_in": "r²SCAN", "starting_structure": "a calculated one from the Alexandria database"}, "values": {"plasma_frequency_eV": 3.64, "rms_fermi_velocity_1e5_m_per_s": 4.37, "resistivity_times_mean_free_path_1e-16_ohm_m2": 17.0, "lowest_plasma_frequency_eV": 3.25, "highest_plasma_frequency_eV": 4.31, "resistivity_times_mean_free_path_along_best_axis_1e-16_ohm_m2": 12.4, "resistivity_times_mean_free_path_along_worst_axis_1e-16_ohm_m2": 20.7, "spin_polarisation_of_current_percent": 49}, "ground_state": {"method": "r²SCAN", "program": "dft", "energy_above_hull_meV_per_atom": 70, "magnetic_order": "ferromagnetic"}, "notes_on_the_results": {"notes": ["The plasma frequency is 3.25 eV in the ab plane and 4.31 along c, with a root mean square of 3.64.", "The resistivity times λ is 20.7 × 10⁻¹⁶ Ω m² in the ab plane and 12.4 along c, with a harmonic mean of 17.0.", "The mean plasma frequency is 3.14 eV for the majority spin and 1.84 eV for the minority spin, which add in squares. In these sums the two spins have 0.28 and 0.13 states per eV and atom, with root-mean-square velocities of 4.54 and 3.97 × 10⁵ m/s. With one relaxation time, the current's spin polarisation is 49%, in favour of the majority spin."]}, "run_times": {"this_property": ["r²SCAN single point with band energies, 3 runs (6 atoms, 1,024 k-points, spin-polarised): from 10 s (bands at 231 k-points) to 18 s (bands at 320 k-points) on 16 vCPUs (AMD EPYC), summing to 39 s.", "BoltzTraP2, band interpolation and Boltzmann transport, 2 runs (6 atoms, 10 bands): 7 s (85 irreducible k-points) and 7 s (231 irreducible k-points) on 4 vCPUs (AMD EPYC).", "Together these used 11 vCPU-minutes."]}}